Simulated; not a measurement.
{"formula": "CuAlSiSe4", "space_group": "I-4", "property": "second-order optical susceptibility", "method": {"name": "r²SCAN perturbation theory to third order, for the electrons at low frequency with the ions held", "program": "The DFT code, with our own scripts for the figures over directions", "known_error": "In our tests on 17 crystals with gaps over 1.5 eV in r²SCAN, a main entry was typically 15% from the one measured with infrared light and at worst 3 times it, in NaNO₂, and small entries were far rougher."}, "notes": ["The response has local fields but no excitons, and keeps r²SCAN's own gap, which is about 2.4 eV on its k-mesh, though a mesh can miss the band edges.", "d is half of χ⁽²⁾, in Voigt's notation with x, y and z along a, b and c. Symmetry, and Kleinman's at low frequency, gives the entries that aren't listed, and all change sign in the inverted crystal.", "A powder's d is Kurtz and Perry's root mean square over orientations, which ignores phase matching. The largest d is a size, without its sign.", "Copper's filled 3d levels lie too high in r²SCAN, which often makes the gap far too narrow, so the electrons' response may be several times too large.", "The remaining notes are on the crystal's structure and ground state.", "r²SCAN puts Cu's and Ag's filled d levels too high, so such a compound's gap is typically 0.6 to 1.1 eV too narrow, and can close."], "values": {"powder_d_pm_per_V": 20.6, "largest_d_with_pump_and_harmonic_polarised_alike_pm_per_V": 28.2, "light_polarised_for_that_d": "at θ = 55° from z and φ = −23° from x", "d_pm_per_V": {"d14": -17.9, "d31": 16.7}, "refractive_indices_for_light_polarised": {"across c": 2.553, "along c": 2.597}, "miller_ratio_pm_per_V": 0.118}, "structure": {"cell": {"a": 5.627, "c": 10.281}, "sites": [["Cu", "2a", 0, 0, 0], ["Al", "2b", 0, 0, 0.5], ["Si", "2c", 0, 0.5, 0.25], ["Se", "8g", 0.2443, 0.2537, 0.367]], "relaxed_in": "r²SCAN", "starting_structure": "a calculated one, made by putting other elements into a structure from the Materials Project or the Crystallography Open Database and relaxing it with the learned potential PET-OMat"}, "ground_state": {"method": "r²SCAN", "program": "dft", "energy_above_hull_meV_per_atom": 9, "magnetic_order": "none"}, "notes_on_the_results": {"notes": ["Miller's ratio is the powder's d over the cube of the mean linear susceptibility. The run bounds its own numerical error at 0.01 pm/V in an entry of d."]}, "run_times": {"this_property": ["r²SCAN DFPT Raman tensors and χ⁽²⁾ with their ground state (7 atoms, 4×4×4 k-mesh, 7×7×7 k-mesh for the density and further k-points of its own for the field's response): 2.8 min on 16 vCPUs (Intel Xeon)."]}}